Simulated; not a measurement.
{"formula": "Cr2RhPt", "space_group": "Pmm2", "property": "electric field gradients and quadrupole couplings", "method": {"name": "r²SCAN", "program": "dft", "known_error": "These runs use the DFT code's usual PAW data, as the ground state did."}, "notes": ["The gradients are for atoms at rest. Vzz is the tensor's principal value of largest size. A coupling is the size of eQVzz/h, for the isotope's tabulated quadrupole moment Q (Stone, IAEA, INDC(NDS)-0833, 2021). A site's number counts its element's sites in the structure's order.", "Spin–orbit coupling is left out, which can move the gradients at and beside Pt. In our tests it moved some heavy elements' by next to nothing, and Bi's in Bi₂Se₃ by over half.", "We haven't compared a gradient at Pt with measurement, so the known error doesn't cover it.", "The gradients are those of the magnetic state, whose order, uneven filling of the orbitals or slight distortion can give a site a gradient or an asymmetry that the structure's symmetry forbids. Where it makes a site's atoms differ, the largest is given. An NQR line leaves out the hyperfine field of that order, which would split it.", "The remaining notes are on the crystal's structure and ground state.", "r²SCAN puts the magnetic metals Cr, Fe and Co too low in energy beside many of their compounds, so one that has been made can seem unstable, most of all where that element is among its competing phases.", "r²SCAN can give a metal moments that are too large, or that the real one lacks, and can choose the wrong order.", "r²SCAN's large moments on Cr made several metals' volumes over 5% too large in our tests."], "caution": "Some of these results are doubtful; see the notes after them.", "structure": {"cell": {"a": 2.732, "b": 4.363, "c": 4.687}, "sites": [["Cr", "1a", 0, 0, 0], ["Cr", "1b", 0, 0.5, 0.3511], ["Rh", "1c", 0.5, 0, 0.4984], ["Pt", "1d", 0.5, 0.5, 0.8501]], "relaxed_in": "r²SCAN", "starting_structure": "a calculated one from the Alexandria database"}, "values": {"sites": {"Cr1": {"Vzz_1e21_V_per_m2": -0.5, "asymmetry": 0.65, "isotope": "53Cr", "quadrupole_coupling_size_MHz": 1.82, "highest_NQR_line_MHz": 0.972}, "Cr2": {"Vzz_1e21_V_per_m2": -0.8, "asymmetry": 0.96, "isotope": "53Cr", "quadrupole_coupling_size_MHz": 2.89, "highest_NQR_line_MHz": 1.65}, "Rh": {"Vzz_1e21_V_per_m2": 1.66, "asymmetry": 0.75}, "Pt": {"Vzz_1e21_V_per_m2": 6.32, "asymmetry": 0.85, "Vzz_axis": "along b"}}}, "ground_state": {"method": "r²SCAN", "program": "dft", "energy_above_hull_meV_per_atom": 34, "magnetic_order": "antiferromagnetic"}, "notes_on_the_results": {"notes": ["By Löwdin's projections in the DFT code, Pt's d orbitals hold 8.92 electrons, and dxy + dx²−y² − (dxz + dyz)/2 − dz² is −0.01, with z along the axis of Vzz. These counts move charge from anions to cations, so they compare only between sites with like neighbours, and to about 0.03 electron. A positive imbalance makes Vzz more positive, but uneven p orbitals, which aren't counted, often outweigh it.", "The gradient at Pt is what is left of large parts that cancel.", "At Cr1, Cr2 and Rh, a coarser mesh of k-points may change the gradient by up to a quarter, or by 0.04 × 10²¹ V/m² where it is small.", "Where the asymmetry is near 1, Vzz's sign and axis say little."]}, "run_times": {"this_property": ["r²SCAN single point with electric field gradients (8 atoms, 3,510 k-points, spin-polarised): 1.8 min on 16 vCPUs (Intel Xeon).", "r²SCAN single point with electric field gradients on a coarser k-mesh as a check (8 atoms, 1,728 k-points, spin-polarised): 85 s on 16 vCPUs (Intel Xeon).", "r²SCAN single point (8 atoms, 2,048 k-points, spin-polarised): 64 s on 16 vCPUs (AMD EPYC).", "Together these used 69 vCPU-minutes."]}}